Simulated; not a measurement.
{"formula": "Ni2RuPt", "space_group": "P4/mmm", "property": "band gap", "method": {"name": "HSE06, without phonons or spin–orbit coupling", "program": "dft", "known_error": "In our tests HSE06 closed several narrow gaps, of up to 0.3 eV, and an optical one of 0.75 eV. A zero can also be false where the real crystal has a lower symmetry."}, "values": {"band_gap_eV": 0.0, "band_gap_with_spin_orbit_eV": null}, "structure": {"cell": {"a": 2.644, "c": 7.138}, "sites": [["Ni", "2g", 0, 0, 0.2407], ["Ru", "1c", 0.5, 0.5, 0], ["Pt", "1d", 0.5, 0.5, 0.5]], "relaxed_in": "r²SCAN", "starting_structure": "a calculated one from the Alexandria database"}, "ground_state": {"method": "r²SCAN", "program": "dft", "energy_above_hull_meV_per_atom": 105, "band_gap_eV": 0.0, "band_gap_with_spin_orbit_eV": 0.0, "magnetic_order": "none"}, "notes_on_the_results": {"notes": ["HSE06 with spin–orbit coupling wasn't run, since so plain a metal would have no gap with it either."]}, "run_times": {"this_property": ["HSE06 single point with band energies (4 atoms, 288 k-points, bands at 6 k-points): 10 s on 16 vCPUs (Intel Xeon)."]}}